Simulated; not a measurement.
{"series": "AlCpCl* → AlCl* + (Cp)* (Cp is cyclopentadienyl, C5H5), on the clean faces of conductors", "what_changes": "the face", "about": "These values are gathered from the members' own records, and the series may have further members that aren't given here. A pair of members is compared in the methods that have both. The methods disagree on it if two put it in opposite orders, each by more than any stated margin, and it's otherwise too close to tell if one is within that margin. Signs are counted likewise. A percentage is null where the mean size is within the margin. Agreement between methods doesn't show that they're right.", "quantities": [{"quantity": "the reaction's energy, in eV", "methods_and_checks": ["Plane-wave PAW DFT. rev-vdW-DF2 made the structures and vibrations, from starts that learned potentials proposed, and r²SCAN+rVV10, optB88-vdW and RPBE are single points on those structures. optB88-vdW is close kin to rev-vdW-DF2, so their agreement shows little, and RPBE has no dispersion, so it binds large fragments too weakly. A star marks what is adsorbed. Each fragment is alone in its cell on a clean face, where a film that grows is crowded and rough. Energies are electronic, with no zero-point energy unless they say so. Against 9 binding energies of H, O and small molecules on Ru, Rh and Ir, derived from measurements, the mean absolute error was 0.33 eV (29% of the mean size) in rev-vdW-DF2, 0.49 (43%) in r²SCAN+rVV10, 0.33 (29%) in optB88-vdW and 0.29 (25%) in RPBE. In rev-vdW-DF2, all of them were too strong. RPBE's error is mostly that of NH₃ and two alkanes, which it binds too weakly or not at all. In rev-vdW-DF2, 7 differences between them of over 0.2 eV (0.61 on average) were 25% off, and 100% had the right sign. So rev-vdW-DF2 missed our pass mark (0.2 eV and 25%, with differences under 50% off and 85% right in sign). Trends between faces are barely tested. No measured case had a halogen, a precursor or a large ligand, or was on Mo or a compound. In all 26 whole reactions that were checked against tabulated enthalpies (of metal halides, carbonyls and RuO₄), all four methods put the way from the gaseous precursor to the film too far uphill, by a mean 1.6 to 1.9 eV a molecule (47% to 57% of the mean size). Their spread doesn't show this error, and how it's shared among the steps is unknown."], "members": [{"member": "Al₃Sc(111)", "rev-vdW-DF2": -0.61, "r²SCAN+rVV10": -0.68, "optB88-vdW": -0.54, "RPBE": -0.68}, {"member": "Al₃Ta(110)", "rev-vdW-DF2": 0.52, "r²SCAN+rVV10": 0.64, "optB88-vdW": 0.47, "RPBE": 0.39}, {"member": "Al₃Ti(110)", "rev-vdW-DF2": 0.42, "r²SCAN+rVV10": 0.45, "optB88-vdW": 0.39, "RPBE": 0.27}, {"member": "CoAl(110)", "note": "AlCpCl* has a ring that lies on the slab, and holds its Al by only one carbon, so it's well on the way to splitting.", "rev-vdW-DF2": 0.2, "r²SCAN+rVV10": 0.28, "optB88-vdW": 0.17, "RPBE": 0.1}, {"member": "D0₂₃-ZrAl₃(110)", "rev-vdW-DF2": 0.27, "r²SCAN+rVV10": 0.21, "optB88-vdW": 0.26, "RPBE": 0.1}, {"member": "IrAl(110)", "note": "AlCpCl* has a ring that lies on the slab, and holds its Al by only one carbon, so it's well on the way to splitting.", "rev-vdW-DF2": 0.22, "r²SCAN+rVV10": 0.35, "optB88-vdW": 0.14, "RPBE": 0.05}, {"member": "NiAl(100)", "note": "AlCpCl* has a ring that lies on the slab, and holds its Al by only one carbon, so it's well on the way to splitting.", "rev-vdW-DF2": -0.76, "r²SCAN+rVV10": -0.84, "optB88-vdW": -0.76, "RPBE": -1.21}, {"member": "NiAl(110)", "rev-vdW-DF2": 0.16, "r²SCAN+rVV10": -0.03, "optB88-vdW": 0.33, "RPBE": 0.47}, {"member": "Ni₂Al₃(10-11)", "rev-vdW-DF2": -0.65, "r²SCAN+rVV10": -0.62, "optB88-vdW": -0.66, "RPBE": -0.9}, {"member": "RhAl(110)", "note": "AlCpCl* has a ring that lies on the slab, and holds its Al by only one carbon, so it's well on the way to splitting.", "rev-vdW-DF2": 0.06, "r²SCAN+rVV10": 0.16, "optB88-vdW": 0.0, "RPBE": -0.11}, {"member": "RuAl(100)", "rev-vdW-DF2": 0.08, "r²SCAN+rVV10": 0.47, "optB88-vdW": 0.09, "RPBE": 0.1}, {"member": "RuAl(110)", "note": "AlCpCl* has a ring that lies on the slab, and holds its Al by only one carbon, so it's well on the way to splitting.", "rev-vdW-DF2": -0.31, "r²SCAN+rVV10": -0.44, "optB88-vdW": -0.27, "RPBE": -0.42}, {"member": "γ-TiAl(110)", "rev-vdW-DF2": 0.26, "r²SCAN+rVV10": 0.29, "optB88-vdW": 0.24, "RPBE": 0.15}, {"member": "η₂-CuAl(001)", "rev-vdW-DF2": -0.3, "r²SCAN+rVV10": -0.08, "optB88-vdW": -0.36, "RPBE": 0.09}, {"member": "θ-CuAl₂(001)", "rev-vdW-DF2": 0.04, "r²SCAN+rVV10": 0.16, "optB88-vdW": 0.07, "RPBE": 0.26}, {"member": "θ-CuAl₂(101)", "rev-vdW-DF2": 0.1, "r²SCAN+rVV10": -0.04, "optB88-vdW": 0.18, "RPBE": 0.15}], "agreement": {"margin": 0.05, "all methods but RPBE": {"on_each_member's_sign": {"agree": 12, "disagree": 0, "too_close_to_tell": 4}, "on_each_pair's_order": {"agree": 87, "disagree": 19, "too_close_to_tell": 14}}, "all methods": {"on_each_member's_sign": {"agree": 10, "disagree": 2, "too_close_to_tell": 4}, "on_each_pair's_order": {"agree": 74, "disagree": 28, "too_close_to_tell": 18}}, "r²SCAN+rVV10 against rev-vdW-DF2": {"on_each_member's_sign": {"agree": 13, "disagree": 0, "too_close_to_tell": 3}, "on_each_pair's_order": {"agree": 92, "disagree": 9, "too_close_to_tell": 19}, "mean_difference": 0.0362, "mean_absolute_difference_as_percent_of_the_mean_size": 38.7, "mean_absolute_difference_in_changes_between_members_as_percent_of_their_mean_size": 38.6}, "optB88-vdW against rev-vdW-DF2": {"on_each_member's_sign": {"agree": 14, "disagree": 0, "too_close_to_tell": 2}, "on_each_pair's_order": {"agree": 102, "disagree": 3, "too_close_to_tell": 15}, "mean_difference": 0.00312, "mean_absolute_difference_as_percent_of_the_mean_size": 15.1, "mean_absolute_difference_in_changes_between_members_as_percent_of_their_mean_size": 16.1}, "RPBE against rev-vdW-DF2": {"on_each_member's_sign": {"agree": 12, "disagree": 2, "too_close_to_tell": 2}, "on_each_pair's_order": {"agree": 82, "disagree": 12, "too_close_to_tell": 26}, "mean_difference": -0.0556, "mean_absolute_difference_as_percent_of_the_mean_size": 57.9, "mean_absolute_difference_in_changes_between_members_as_percent_of_their_mean_size": 53.1}}}, {"quantity": "the barrier, as the rise from the reactants to the highest of them, the top and the products, in eV", "methods_and_checks": ["Plane-wave PAW DFT. rev-vdW-DF2 made the structures and vibrations, from starts that learned potentials proposed, and r²SCAN+rVV10, optB88-vdW and RPBE are single points on those structures. optB88-vdW is close kin to rev-vdW-DF2, so their agreement shows little, and RPBE has no dispersion, so it binds large fragments too weakly. A star marks what is adsorbed. Each fragment is alone in its cell on a clean face, where a film that grows is crowded and rough. Energies are electronic, with no zero-point energy unless they say so. Against 15 barriers of small molecules on Ru, Rh, Ir and NiAl, derived from measurements (three are those of functionals that match molecular beams, one of them RPBE), the mean absolute error was 0.41 eV (46% of the mean size) in rev-vdW-DF2, 0.50 (55%) in r²SCAN+rVV10, 0.35 (39%) in optB88-vdW and 0.16 (18%) in RPBE. On average rev-vdW-DF2 put the 7 from the gas 0.56 eV (77%) too low, the 5 splittings on the surface 0.29 eV (31%) too low and the 3 recombinations 0.28 eV (22%) too high. In rev-vdW-DF2, 29 differences between them of over 0.2 eV (0.87 on average) were 58% off, and 86% had the right sign. So rev-vdW-DF2 missed our pass mark (0.2 eV and 25%, with differences under 50% off and 85% right in sign). RPBE met it. Trends between faces are barely tested. No measured case had a halogen, a precursor or a large ligand, or was on Mo or a silicide. In all 26 whole reactions that were checked against tabulated enthalpies (of metal halides, carbonyls and RuO₄), all four methods put the way from the gaseous precursor to the film too far uphill, by a mean 1.6 to 1.9 eV a molecule (47% to 57% of the mean size). Their spread doesn't show this error, and how it's shared among the steps is unknown."], "members": [{"member": "Al₃Sc(111)", "rev-vdW-DF2": 0.35, "r²SCAN+rVV10": 0.34, "optB88-vdW": 0.35, "RPBE": 0.33}, {"member": "Al₃Ta(110)", "rev-vdW-DF2": 0.74, "r²SCAN+rVV10": 0.82, "optB88-vdW": 0.71, "RPBE": 0.72}, {"member": "Al₃Ti(110)", "rev-vdW-DF2": 0.61, "r²SCAN+rVV10": 0.62, "optB88-vdW": 0.59, "RPBE": 0.6}, {"member": "CoAl(110)", "note": "AlCpCl* has a ring that lies on the slab, and holds its Al by only one carbon, so it's well on the way to splitting.", "rev-vdW-DF2": 0.44, "r²SCAN+rVV10": 0.59, "optB88-vdW": 0.38, "RPBE": 0.35}, {"member": "D0₂₃-ZrAl₃(110)", "rev-vdW-DF2": 0.35, "r²SCAN+rVV10": 0.36, "optB88-vdW": 0.34, "RPBE": 0.32}, {"member": "IrAl(110)", "note": "AlCpCl* has a ring that lies on the slab, and holds its Al by only one carbon, so it's well on the way to splitting.", "rev-vdW-DF2": 0.44, "r²SCAN+rVV10": 0.56, "optB88-vdW": 0.38, "RPBE": 0.36}, {"member": "NiAl(100)", "note": "AlCpCl* has a ring that lies on the slab, and holds its Al by only one carbon, so it's well on the way to splitting.", "r²SCAN+rVV10": 1.26, "optB88-vdW": 1.05, "RPBE": 1.05}, {"member": "NiAl(110)", "rev-vdW-DF2": 0.4, "r²SCAN+rVV10": 0.27, "optB88-vdW": 0.53, "RPBE": 0.75}, {"member": "Ni₂Al₃(10-11)", "note": "On a rigid slab the saddle has no imaginary mode, so its lowest one is left out of the rates.", "rev-vdW-DF2": 0.5, "r²SCAN+rVV10": 0.53, "optB88-vdW": 0.52, "RPBE": 0.38}, {"member": "RhAl(110)", "note": "AlCpCl* has a ring that lies on the slab, and holds its Al by only one carbon, so it's well on the way to splitting.", "rev-vdW-DF2": 0.29, "r²SCAN+rVV10": 0.36, "optB88-vdW": 0.23, "RPBE": 0.2}, {"member": "RuAl(100)", "note": "On the lowest proposed path DFT found no saddle, and its products relaxed straight back to the reactants. The path may rise further, so the barrier is a lower bound for it.", "rev-vdW-DF2": 0.3, "r²SCAN+rVV10": 0.69, "optB88-vdW": 0.31, "RPBE": 0.54}, {"member": "RuAl(110)", "note": "AlCpCl* has a ring that lies on the slab, and holds its Al by only one carbon, so it's well on the way to splitting.", "rev-vdW-DF2": 0.14, "r²SCAN+rVV10": 0.16, "optB88-vdW": 0.15, "RPBE": 0.13}, {"member": "γ-TiAl(110)", "note": "On a rigid slab the saddle has no imaginary mode, so its lowest one is left out of the rates.", "rev-vdW-DF2": 0.42, "r²SCAN+rVV10": 0.44, "optB88-vdW": 0.41, "RPBE": 0.42}, {"member": "η₂-CuAl(001)", "rev-vdW-DF2": 0.31, "r²SCAN+rVV10": 0.45, "optB88-vdW": 0.28, "RPBE": 0.62}, {"member": "θ-CuAl₂(001)", "note": "In DFT a rough band between a minimum of the reactants and one of the products showed no saddle above both, so the top is the highest minimum on it.", "rev-vdW-DF2": 0.2, "r²SCAN+rVV10": 0.22, "optB88-vdW": 0.12, "RPBE": 0.41}, {"member": "θ-CuAl₂(101)", "rev-vdW-DF2": 0.36, "r²SCAN+rVV10": 0.38, "optB88-vdW": 0.39, "RPBE": 0.4}]}]}